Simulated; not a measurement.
{"formula": "K2NaRuF6", "space_group": "P2_1/c", "property": "Mössbauer parameters", "of": {"nucleus": "99Ru"}, "method": {"name": "r²SCAN", "program": "dft", "known_error": "In our tests its isomer shifts missed 11 measured ones by 0.06 mm/s on average, of a range of 1.9."}, "notes": ["The parameters are for atoms at rest. Velocities are for the γ ray of 89.4 keV. The coupling is eQVzz, for the excited level's tabulated quadrupole moment Q of +231 mb (Stone, IAEA, INDC(NDS)-0833, 2021).", "The hyperfine field rests on the calculated magnetic order, leaves out its orbital and dipolar parts, which can be as large, and isn't given as a value. In our tests on two oxides, with parallel spins, it was 0.9 and 2.9 times the measured one.", "The isomer shift is against Ru metal, from the density at the nucleus by a straight line that is fitted to the measured shifts of 11 sites. Four of those are complex ions, which we calculated in salts of our own choice. We haven't compared this nucleus's calculated couplings with measured ones.", "The gradients are those of the magnetic state, whose order, uneven filling of the orbitals or slight distortion can give a site a gradient or an asymmetry that the structure's symmetry forbids.", "The gradient at Ru depends on how its open d shell is filled, which spin–orbit coupling, left out here, can change. In our tests on four salts of Fe with nearly degenerate d orbitals, the splittings were mostly 1.6 to 3 times too large.", "The remaining notes are on the crystal's structure and ground state.", "r²SCAN can choose the wrong magnetic order, or give one to a crystal that really has none."], "caution": "The crystal's structure or ground state is in some doubt; see the notes after the results.", "values": {"sites": {"Ru": {"isomer_shift_mm_per_s": -0.75, "quadrupole_coupling_mm_per_s": -1.82, "Vzz_1e21_V_per_m2": -23.5, "asymmetry": 0.01, "Vzz_axis": "towards a neighbouring F", "contact_hyperfine_field_T": null}}}, "structure": {"cell": {"a": 5.848, "b": 5.846, "c": 10.353, "beta": 124.48}, "sites": [["K", "4e", 0.2498, 0.0116, 0.75], ["Na", "2a", 0, 0, 0], ["Ru", "2d", 0.5, 0, 0.5], ["F", "4e", 0.242, 0.0016, 0.2608], ["F", "4e", 0.2346, 0.6964, 0.0096], ["F", "4e", 0.3135, 0.2248, 0.0096]], "relaxed_in": "r²SCAN", "starting_structure": "a calculated one from the Open Quantum Materials Database"}, "ground_state": {"method": "r²SCAN", "program": "dft", "energy_above_hull_meV_per_atom": 0, "magnetic_order": "antiferromagnetic", "kind_of_order_is_decided_in_this_method": false}, "notes_on_the_results": {"notes": ["At Ru the calculation gives a contact hyperfine field of size 23.5 T.", "By Löwdin's projections, Ru's d orbitals hold 6.26 electrons, and dxy + dx²−y² − (dxz + dyz)/2 − dz² is −0.78, with z along the axis of Vzz. These counts move charge from anions to cations, so they compare only between sites with like neighbours, and to about 0.03 electron. A positive imbalance makes Vzz more positive, but uneven p orbitals, which aren't counted, often outweigh it.", "The remaining notes are on the crystal's structure and ground state.", "The magnetic order is undecided, since the lowest states are too close to rank with confidence.", "The gap depends on the order: in r²SCAN and on the same k-points, another state, with a net moment of 1.0 μB per formula unit, has a gap that is 0.06 eV narrower.", "Without a U, the gap in r²SCAN of a compound with moments on an open d shell can be several times too narrow.", "The ground state leaves out spin–orbit coupling, which is strong on Ru, and can change or remove the moments, and with them the order and any gap."]}, "run_times": {"this_property": ["r²SCAN single point with electric field gradients (40 atoms, 75 k-points, spin-polarised): 1.7 min on 16 vCPUs (Intel Xeon).", "r²SCAN single point (40 atoms, 75 k-points, spin-polarised): 2.8 min on 16 vCPUs (Intel Xeon).", "Together these used 73 vCPU-minutes."]}}